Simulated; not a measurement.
{"formula": "AgGaSiS4", "space_group": "I-4", "property": "effective masses", "method": {"name": "r²SCAN without spin–orbit coupling or phonons, as the bare bands' conductivity masses, averaged over each edge's carriers at 300 K", "program": "The DFT code and BoltzTraP2 26.3.1", "known_error": "In our tests against HSE06 with spin–orbit coupling, r²SCAN's mean masses were 8% off for the electrons of 12 semiconductors and 13% off for the holes of nine, which were mostly too light."}, "notes": ["A carrier's mass is the harmonic mean over directions.", "The distance to the next band is the least at one k-point, among the states within 0.1 eV of the edge.", "Coordinates of k are in the reciprocal axes of the conventional cell.", "The remaining notes are on the crystal's structure and ground state.", "r²SCAN puts Cu's and Ag's filled d levels too high, so such a compound's gap is typically 0.6 to 1.1 eV too narrow, and can close."], "structure": {"cell": {"a": 5.735, "c": 9.425}, "sites": [["Ag", "2a", 0, 0, 0], ["Ga", "2b", 0, 0, 0.5], ["Si", "2c", 0, 0.5, 0.25], ["S", "8g", 0.2093, 0.253, 0.3617]], "relaxed_in": "r²SCAN", "starting_structure": "a calculated one from the Alexandria database"}, "values": {"electron_mass_mₑ": 0.32, "electron_masses_by_direction_mₑ": {"in the ab plane": 0.28, "along c": 0.45}, "electron_density_of_states_mass_mₑ": 0.31, "effective_density_of_conduction_states_at_300_K_per_cm3": 4.4e+18, "conduction_bottom_at": "Γ", "distance_to_the_next_conduction_band_eV": 0.72, "hole_mass_mₑ": 2.4, "hole_masses_by_direction_mₑ": {"in the ab plane": 2.2, "along c": 2.8}, "hole_density_of_states_mass_mₑ": 8.0, "effective_density_of_valence_states_at_300_K_per_cm3": 5.7e+20, "valence_top_at": "near k = (0.17, 0.31, 1)", "distance_to_the_next_valence_band_eV": 0.33}, "ground_state": {"method": "r²SCAN", "program": "dft", "energy_above_hull_meV_per_atom": 0, "magnetic_order": "none"}, "run_times": {"this_property": ["r²SCAN single point with band energies, 3 runs (7 atoms, 4×4×4 k-mesh): from 7 s (bands at 1 k-point) to 14 s (bands at 78 k-points) on 4 vCPUs (AMD EPYC), summing to 33 s.", "r²SCAN single point with band energies, 4 runs (7 atoms, 4×4×4 k-mesh): from 9 s (bands at 320 k-points) to 11 s (bands at 258 k-points) on 16 vCPUs (AMD EPYC), summing to 40 s.", "BoltzTraP2, band interpolation and Boltzmann transport (7 atoms, 4 bands, 630 irreducible k-points): 24 s on 4 vCPUs (AMD EPYC).", "Together these used 14 vCPU-minutes."]}}